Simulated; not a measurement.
{"formula": "MnPd2Pt9", "space_group": "P4/mmm", "property": "magnetic moments under pressure", "method": {"name": "r²SCAN, from cells of slightly less and more volume with the shape and atoms relaxed, at 0 K", "program": "dft", "known_error": "In our tests of r²SCAN on three strongly magnetic metals, the net moment's fall with pressure was within 12% of the measured one in two of them, but three times too small in YFe₂, and in 29 crystals whose d ln m/d ln V was 1 or more, another meta-GGA found no magnetic order in half, and typically differed by a factor of two in the rest."}, "notes": ["The values leave out spin–orbit coupling.", "The remaining notes are on the crystal's structure and ground state.", "r²SCAN can give a metal moments that are too large, or that the real one lacks, and can choose the wrong order."], "caution": "Some of these results are doubtful; see the notes after them.", "values": {"log_moment_slope_with_log_volume": null, "hydrostatic_bulk_modulus_GPa": 240}, "structure": {"cell": {"a": 3.912, "c": 11.842}, "sites": [["Mn", "1a", 0, 0, 0], ["Pd", "2g", 0, 0, 0.3336], ["Pt", "1c", 0.5, 0.5, 0], ["Pt", "2e", 0, 0.5, 0.5], ["Pt", "2h", 0.5, 0.5, 0.3308], ["Pt", "4i", 0, 0.5, 0.1634]], "relaxed_in": "r²SCAN", "starting_structure": "a calculated one from the Alexandria database"}, "ground_state": {"method": "r²SCAN", "program": "dft", "energy_above_hull_meV_per_atom": 0, "magnetic_order": "ferromagnetic"}, "notes_on_the_results": {"notes": ["With 2% less and more volume (steps of 0.02 in ln V), and the shape and atoms relaxed, in the same magnetic order, the pressure changes by +5.08 and −4.51 GPa, which is a bulk modulus of 240 GPa. Each 1% of volume changes a by 0.31% and c by 0.39%.", "The integral of the spin density's size, which is 0.47 μB per atom, changes by −1.78% when squeezed and by +10.77% when stretched. Those make no single slope, as where the spin state changes. The squeezed side alone gives a d ln m/d ln V of 0.89 and the stretched side 5.39, and neither counts as a result."]}, "run_times": {"this_property": ["r²SCAN relaxation in a fixed cell, 7 runs (12 atoms, 486 k-points, spin-polarised): from 20 s to 69 s (both of those: 3 steps) on 16 vCPUs, summing to 5.0 min."]}}